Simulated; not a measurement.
{"formula": "Y5Bi4As", "space_group": "I4/mmm", "property": "Bader charges", "method": {"name": "r²SCAN+rVV10, with Bader's analysis of the density", "program": "our DFT code", "known_error": "In our tests on over 100 crystals, our DFT code's and VASP's mean charges of an element differed by 0.01 e in the median, and by about 0.3 e at most, in perchlorates, where our DFT code's match a calculation with all the electrons."}, "notes": ["Sites are numbered by element in the order of the structure's list, and are given only where an element's atoms differ by 0.05 e or more.", "A Bader charge is not an oxidation state: in a salt it's usually smaller, and in an alloy it also counts how the atoms share the space.", "Our own script averages the atoms' charges, and gives any maximum of the density on a bond between two like atoms of a non-metal or metalloid to those atoms.", "Electrons between the atoms, as in an electride, count as an atom's unless the density has a maximum there.", "The values leave out spin–orbit coupling."], "structure": {"cell": {"a": 4.389, "c": 30.969}, "sites": [["Y", "2a", 0, 0, 0], ["Y", "4e", 0, 0, 0.2006], ["Y", "4e", 0, 0, 0.4068], ["Bi", "4e", 0, 0, 0.0993], ["Bi", "4e", 0, 0, 0.3025], ["As", "2b", 0, 0, 0.5]], "relaxed_in": "r²SCAN+rVV10", "starting_structure": "a calculated one from the Alexandria database"}, "values": {"mean_charges_e": {"Y": 1.73, "Bi": -1.69, "As": -1.89}, "charges_of_unlike_sites_e": {"Y1": 1.8, "Y2": 1.69, "Y3": 1.72}, "mean_basin_volumes_Å3": {"Y": 17.1, "Bi": 43.6, "As": 38.3}}, "ground_state": {"method": "r²SCAN+rVV10", "program": "our DFT code", "energy_above_hull_meV_per_atom": 36, "magnetic_order": "none"}, "notes_on_the_results": {"notes": ["The remaining notes are on the crystal's structure and ground state.", "Spin–orbit coupling takes the ground state's density of states at the Fermi level from 0.11 to 0.15 per eV per atom."]}, "run_times": {"this_property": ["Our DFT code, r²SCAN+rVV10 single point with Bader charges (10 atoms, 288 k-points): 34 s on 4 vCPUs (AMD EPYC)."]}}